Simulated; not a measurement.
{"defect": "a dangling bond on N, backed by two Si", "passivant": "H", "place": "5.4 Å into the amorphous Si₃N₄ from interface 1, the metal face, (0001), of Al₀.₂₅Ga₀.₇₅N under Si₃N₄", "stack": "Si₃N₄ on the polar faces of Al₀.₂₅Ga₀.₇₅N", "series": ["one dangling bond's passivants (at H182, a dangling bond on N, backed by two Si) in a stack of Si₃N₄ on the polar faces of Al₀.₂₅Ga₀.₇₅N, by the passivant", "H on the dangling bonds in a stack of Si₃N₄ on the polar faces of Al₀.₂₅Ga₀.₇₅N", "H, at the dangling bond that H182 leaves in a stack of Si₃N₄ on the polar faces of Al₀.₂₅Ga₀.₇₅N, and in stacks of the same bonding, by the channel's share of Al"], "model": "The clean cell has 292 atoms and is 11.5 × 11.5 Å in the plane. It repeats 12 Å of Al₀.₂₅Ga₀.₇₅N and 11 Å of amorphous Si₃N₄, with no vacuum. In the plane the Al₀.₂₅Ga₀.₇₅N has r²SCAN's lattice constant of GaN (a = 3.184 Å). About a quarter of each plane's cations are Al, at random, but its band edges are an ordered alloy's. The film is one small network of about 3.0 g/cm³, which stands in for the glass. 10% of its atoms are H, which its band edges and permittivity leave out. Interface 1 has ten Ga–N and three Al–N bonds to the film. Interface 2 has seven N–Si bonds to the film, with three threefold N atoms left unbonded to it. Both faces' bonding was chosen by counting electrons, to fill every bond and to offset the crystal's polarisation. In r²SCAN the highest filled level, which lies mostly on N in the film, is 0.5 eV over the channel's valence edge. The cell has one twofold N atom, five fourfold N atoms and one fivefold Si atom. The cell has the bonds of a model of Si₃N₄ on the polar faces of GaN. That is one of 48 networks that were annealed by switching bonds under a model of springs, with 21 H atoms on chosen sorts of site. The learned potential PET-MAD relaxed the lowest, and r²SCAN chose among eight for a low energy, a clean gap, a small field in the channel and a usual density. The cell was aged until 47 anneals and pushes with PET-MAD proposed nothing that r²SCAN put 0.01 eV lower. r²SCAN then relaxed its atoms and its period. A real interface has many local structures, and this is only one.", "method": "Plane-wave PAW DFT in our DFT code, with waves that fade out about a cutoff of 510 eV and end at 561, the one k-point (¼, ¼, ¼) and 0.01 eV of Gaussian smearing. The meta-GGA r²SCAN and the screened hybrid HSE06 each relaxed all the atoms, at a fixed lattice. The learned potential PET-MAD, which knows no charge, relaxed 11 starts of the bare defect and 14 with the passivant, and proposed their forms. Rough neutral single points, and then the relaxed states' orbitals, suggested which charges could be stable with the Fermi level between about 0.3 and 5.0 eV on HSE06's scale below. No charge past ±4 was tried, nor past ±2 in a cell that differs from the clean one only by an O atom or an added H. r²SCAN relaxed the likeliest forms, and any that were built by rule, with the charge +1, 0 or −1 when bare and +4, +3, +2, +1 or 0 with the passivant. In each charge that the passivated one held, it also relaxed any new form among the lowest two that another learned potential found from those forms and 32 or more distortions. A state of the lone interstitial had counted only by a dangling bond that the defect had made further out, so its charge and those beside it then had two more rounds of the search from distortions. HSE06 relaxed the lowest of them, and further starts. Each charge's lowest state was then solved again with a free spin and a search for lower electronic states. A charge counts only if it stays at the defect, and its periodic images are removed by this study's own solution of Komsa and Pasquarello's model for layered dielectrics. The single points are only of the charges that HSE06 holds. So small a cell can't show a shallow level. A layer's band edges are calculated apart, in the same functional on a k-mesh, and lined up by the potential at its inner atoms. They are the bulk material's, and lack a thin layer's confinement, though a monolayer's are those of the lone sheet. A crystal's have r²SCAN's shift from spin–orbit coupling, which nothing else has, and a glass's lie in the tails of its bands. No energy has vibrations or temperature.", "known_errors": "Against 10 measured activation energies of H₂'s reaction with dangling bonds and of the H's loss, with zero-point terms, HSE06 was 0.35 eV off on average (16% of their size). That missed our marks, but beat predicting no change between like cases. The others' mean misses were: HISS 0.36 eV (17%), r²SCAN 0.39 eV (18%). At the Si and Ge of a channel, its barriers counted from H₂ in the gas were on average 0.33 eV too low (21%), and its energies to free an H atom 0.48 eV too high (18%). Some of the measured barriers count from H₂ dissolved in the oxide, which could move that first error by 0.1 eV (6%) either way. Those are all in Si, SiGe, SiC or SiO₂, and no other material's, passivant's or step's energy was checked. r²SCAN's anharmonic X–H stretches were on average 2.6% from 12 measured ones, some of them on free surfaces. That failed our check, as it did no better between like cases than predicting no change. Against 10 measured levels of dangling bonds at Si and SiC under SiO₂, HSE06 was 0.58 eV off on average (28% of the gap). That failed our check, as it did no better between like cases than predicting no change. On Si its +1/0 levels were on average 0.31 eV too low (28%), and its 0/−1 levels 0.13 eV too high (12%). On SiC those of a C adatom over a second-layer C, which may not be the measured centre, were 2.01 eV too high (62%). On the hollow site, which was tried afterwards, its +1/0 level was 0.43 eV too low (13%), and its 0/−1 level 0.92 eV too high (28%). Against 46 measured levels of main-group defects in bulk crystals, placed in the middle of such stacks' channels, HSE06 gave a value for 43, and was 0.13 eV off on average (7% of the gap). That missed our marks, but beat predicting no change between like cases. Against 24 measured levels of transition metals placed likewise, HSE06 was 0.18 eV off on average (13% of the gap). That passed our check. Against 9 measured levels in insulators, which are less surely assigned, HSE06 gave a value for 7, and was 0.54 eV off on average (8% of the insulator's calculated gap), mostly too low. That missed our marks, but beat predicting no change between like cases. Against 36 measured valence offsets at insulators, HSE06 was 0.73 eV off on average (36% of their size), mostly too low. That missed our marks, but beat predicting no change between like cases. HSE06's isotropic hyperfine couplings were a median of 22% from 9 measured ones. That missed our marks, but beat predicting no change between like cases. This stack's HSE06 barrier for holes from Al₀.₂₅Ga₀.₇₅N into amorphous Si₃N₄, at its (0001) face, is 0.83 eV (19% of the latter layer's calculated gap) under one laboratory's measurement. This stack's HSE06 barrier for electrons from Al₀.₂₅Ga₀.₇₅N into amorphous Si₃N₄, at its (0001) face, is 0.70 eV (94%) over one laboratory's measurement. At the nitride's K centre (a dangling bond on Si with three N behind it), HSE06 had the neutral's spin on that Si, as measured, at 6 of 6 sites, and the measured negative U at 2 of 6 sites (with no value at 1). The mean of its two levels was 1.22 eV too low (27% of the gap). This is no independent check. A 4×4 k-mesh moved r²SCAN's formation energies of seven defects by up to 0.03 eV (about 1%) in a stack on Si that is 12 Å wide, and a Si vacancy's by 0.18 eV (about 5%) in one of 11 Å. The search for forms had one round unless the method says two, and it can miss a lower one, above all in a glass. After one round, a harder search put some charge over 0.1 eV lower in r²SCAN in 18 of 70 random defects, by 0.55 eV on average (19% of those formation energies) and up to 1.3. After two, a third round did so in 8 of 50 others, by 0.47 eV on average (23% of those formation energies) and up to 1.0. A state with fewer than two unpaired electrons had our DFT code's light search for lower electronic states, and its standard one lowered none of 180 such states. In 139 defects, VASP's r²SCAN levels on the same structures differed by 0.02 eV on average (0.8% of the first layer's HSE06 gap). In 73 cases drawn at random, a wider search from another seed found a passivated form over 0.1 eV lower in r²SCAN for 21, by up to 3.44 eV (74% of its binding energy). In 69 cases, VASP's r²SCAN binding energy on the same structures differed by 0.03 eV on average (0.5%).", "notes": ["The passivated site is the clean stack's own, which was built round this H.", "In each charge the search preferred forms in which the passivant stays as a cap on that atom. One with other bonds can be lower.", "At the valence edge the capped site is only metastable, as HSE06 puts it 1.37 eV over the bare defect and a separate proton. The energies given are the capped site's, and no form with the H as a proton beside the bare defect is counted.", "The lone interstitial: In HSE06's charge +1 it brings the new bond N245–H293. In HSE06's charge −1 it brings the new bonds H164–N175 and Si224–H293. In HSE06's charge 0 the defect's rebonding has left Si196 short of a bond, about 7 Å away and 0.7 Å into the amorphous Si₃N₄ from interface 2, the N face, (000-1), of Al₀.₂₅Ga₀.₇₅N under Si₃N₄. In HSE06's charge 0 the defect's rebonding has left Si224 short of a bond, about 4 Å away and 2.4 Å into the amorphous Si₃N₄ from interface 2, the N face, (000-1), of Al₀.₂₅Ga₀.₇₅N under Si₃N₄. In charge 0 an unpaired electron is centred there. A carrier on such an atom counts as staying at the defect, but the place given and the model of the images don't follow it there. In HSE06's charge −1 one of the stack's own H atoms has left its bond (N6–H164), which makes another defect. Its energy and levels include that reaction.", "In HSE06 the valence band of amorphous Si₃N₄ reaches into the gap of Al₀.₂₅Ga₀.₇₅N, to 0.52 eV, so a level or a Fermi level under that lies in that band.", "With the passivant: r²SCAN has charge +1 lowest in part or all of the gap, and no HSE06 run of it stayed at the defect. So the other functionals' lowest held charges may not be the stable ones.", "With the passivant: None of the other charges that were tried gave HSE06 a deep level in that range. This cell can't show a shallow level.", "The interstitial H that some binding energies count from isn't at the named place in every charge. In HSE06 its charge −1 lies 3.3 Å into the amorphous Si₃N₄."], "conventions": "Edges, levels and orbitals count from each functional's own valence edge of Al₀.₂₅Ga₀.₇₅N, where that layer comes nearest to the bare defect, though a lone interstitial inside that layer counts from the edge at its own place. A built-in field makes that edge vary with depth, which moves any energy that changes the charge. A binding energy is what it takes to remove the passivant, and a reaction energy is negative where passivation gives energy off. An energy at an edge or at mid-gap has the Fermi level there in Al₀.₂₅Ga₀.₇₅N, and each defect in its lowest held charge. Atoms keep their numbers in the clean stack, added ones follow those, and z runs across the layers. Each near atom is at its periodic image nearest the defect, so a bond may cross the cell's edge. An IAO charge is an atom's charge in our DFT code's intrinsic atomic orbitals.", "band_edges_eV": {"HSE06": {"Al₀.₂₅Ga₀.₇₅N": {"valence": 0.0, "conduction": 3.72}, "amorphous Si₃N₄": {"valence": 0.52, "conduction": 4.97}}, "HISS": {"Al₀.₂₅Ga₀.₇₅N": {"valence": 0.0, "conduction": 4.6}, "amorphous Si₃N₄": {"valence": 0.47, "conduction": 5.74}}, "TASK": {"Al₀.₂₅Ga₀.₇₅N": {"valence": 0.0, "conduction": 3.68}, "amorphous Si₃N₄": {"valence": 0.59, "conduction": 5.1}}, "r²SCAN": {"Al₀.₂₅Ga₀.₇₅N": {"valence": 0.0, "conduction": 2.9}, "amorphous Si₃N₄": {"valence": 0.61, "conduction": 4.16}}, "G₀W₀ from HSE06, in the bulk crystal, on HSE06's scale, with no like correction to the defect's levels": {"known_error": "G₀W₀'s edges aren't shown to be better than the hybrids'. It has no vertex terms or vibrations, its gap of Si is 1.41 eV, or 26% over the 1.12 measured at room temperature, and a start from r²SCAN made seven crystals' gaps 6 to 15% narrower.", "Al₀.₂₅Ga₀.₇₅N": {"valence": -0.83, "conduction": 3.66}}}, "binding_energy_eV": {"against a free H atom": {"with both in charge 0": {"HSE06": 4.76, "HISS": 4.89, "r²SCAN": 4.64}, "at the valence edge": {"HSE06": 3.01, "HISS": 2.8, "r²SCAN": 4.11}, "at mid-gap": {"HSE06": 4.76, "HISS": 4.89, "r²SCAN": 4.64}, "at the conduction edge": {"HSE06": 2.99, "HISS": 2.68, "r²SCAN": 3.24}}, "against interstitial H, as found at one place 5.7 Å into the amorphous Si₃N₄": {"at the valence edge, where HSE06 gives that the charge +1": {"HSE06": -1.37, "r²SCAN": 0.21}, "at mid-gap, where HSE06 gives that the charge +1": {"HSE06": 2.24, "r²SCAN": 2.18}, "at the conduction edge, where HSE06 gives that the charge −1": {"HSE06": -0.21, "r²SCAN": 0.25}}}, "reaction_energy_at_mid-gap_eV": {"exchanging atoms with H₂ molecules": {"HSE06": -2.5, "HISS": -2.63, "r²SCAN": -2.3}}, "effect on the gap of Al₀.₂₅Ga₀.₇₅N": {"bare, it has a deep level in the gap; with the passivant, it is neutral across the gap": ["HSE06", "HISS"], "bare, it has a deep level in the gap; with the passivant, it has a deep level in the gap": ["r²SCAN"]}, "lowest_held_charges_as_the_Fermi_level_rises_through_that_gap": {"bare": {"HSE06": ["+1", "0", "−1"], "HISS": ["+1", "0", "−1"], "TASK": ["+1", "0", "−1"], "r²SCAN": ["+1", "0", "−1"]}, "passivated": {"HSE06": ["0"], "HISS": ["0"], "r²SCAN": ["+1", "0"]}}, "charge_transition_levels_eV": {"bare": {"+1/0": {"HSE06": 1.75, "HISS": 2.09, "TASK": 0.98, "r²SCAN": 0.96}, "0/−1": {"HSE06": 1.95, "HISS": 2.39, "TASK": 1.48, "r²SCAN": 1.5}}, "passivated": {"+1/0": {"r²SCAN": 0.44}}}, "agreement_of_the_functionals": {"spread_of_the_binding_energy_at_mid-gap": "0.25 eV, or 5% of HSE06's binding energy", "all_give_the_reaction_with_the_elements_one_sign": true, "all_give_one_effect_on_the_gap": false}, "bare_at_mid-gap_in_HSE06": [{"charge": "0", "net_spin_moment_mu_B": 1, "atoms": [{"atom": "N181", "bonds_angstrom": {"Si232": 1.683, "Si203": 1.685}, "bond_angles_degrees": [139.9], "iao_charge": -0.9, "iao_charge_in_the_clean_stack": -1.04}], "largest_move_of_a_host_atom_angstrom": {"within 5 Å": 0.13, "beyond": 0.02}, "hirshfeld_spins": {"N181": 0.58, "N281": 0.2}, "hyperfine_couplings_MHz": [{"atom": "N181", "isotope": "N-14", "isotropic": 29.3, "principal_values": [-4.3, -3.0, 95.1]}, {"atom": "Si203", "isotope": "Si-29", "isotropic": 35.5, "principal_values": [30.9, 36.8, 38.9]}, {"atom": "N281", "isotope": "N-14", "isotropic": 8.5, "principal_values": [-5.3, -5.1, 35.8]}, {"atom": "Si232", "isotope": "Si-29", "isotropic": 16.7, "principal_values": [11.7, 19.0, 19.5]}], "localised_orbitals": [{"eV": 2.77, "spin": "down", "filling": 0.0, "share_on_the_near_atoms": 0.89, "largest_shares": {"N181": 0.54, "N281": 0.2}}], "included_correction_for_periodic_images_eV": 0.0}], "passivated_in_HSE06": [{"charge": "0", "net_spin_moment_mu_B": 0, "atoms": [{"atom": "N181", "bonds_angstrom": {"H182": 1.008, "Si232": 1.706, "Si203": 1.71}, "bond_angles_degrees": [112.2, 116.7, 129.8], "iao_charge": -1.04, "iao_charge_in_the_clean_stack": -1.04}, {"atom": "H182", "bonds_angstrom": {"N181": 1.008}, "iao_charge": 0.31, "iao_charge_in_the_clean_stack": 0.31}], "distances_across_the_defect_angstrom": {"N181–H182": 1.01}, "largest_move_of_a_host_atom_angstrom": {"within 5 Å": 0.0, "beyond": 0.0}, "included_correction_for_periodic_images_eV": 0.0, "near_atoms_angstrom": {"H182": [-0.28, -0.37, 0.2], "N181": [0.28, 0.37, -0.2], "Si232": [0.36, 1.74, 0.81], "Si203": [0.71, 0.19, -1.85], "N292": [-0.17, -0.67, 2.37], "N277": [-2.46, -0.68, -0.13], "N291": [-0.78, -0.19, -2.61], "N285": [-0.59, -2.44, -1.24], "N250": [1.5, 1.3, 1.99], "N258": [-1.01, 2.04, 1.84], "Si194": [-2.41, -0.18, -1.85], "Si220": [1.46, -0.26, 2.66], "N281": [1.06, 1.75, -2.28], "Si187": [-1.18, 0.61, 2.92], "N283": [1.18, 3.02, 0.07], "N241": [2.35, -0.52, -2.22], "Si197": [-2.24, -2.26, -0.84], "Si216": [-0.15, -2.4, 2.43], "Si191": [2.22, 2.35, -1.15]}}], "hydrogen's_vibrations_in_r²SCAN": {"charge": "0", "stretches_with_only_that_bond's_atoms_moving_per_cm": [{"bond": "N181–H182", "length_angstrom": 1.009, "with_H": {"harmonic": 3557, "anharmonic_fundamental": 3402}, "with_D": {"harmonic": 2599, "anharmonic_fundamental": 2516}}], "harmonic_modes_of_its_H_with_all_other_atoms_held_per_cm": [476, 1129, 3446], "their_zero_point_energy_eV": {"H": 0.313, "D": 0.221}}, "charges_tried_and_not_held_with_the_passivant": {"HSE06": {"+1": "the charge or a change of bonds went elsewhere in the stack"}, "r²SCAN": {"+4": "a hole lay in the stack's own filled states, wholly or in part", "+3": "a hole lay in the stack's own filled states, wholly or in part", "+2": "a hole lay in the stack's own filled states, wholly or in part"}}, "run_times": ["r²SCAN relaxation in our DFT code, 38 runs (291 to 293 atoms): 58 to 623 s each on 16 vCPUs (AMD EPYC, AMD EPYC 9755, Intel Xeon, Intel Xeon 6975P-C, Intel Xeon Platinum 8259CL).", "search of the defect's forms with the learned potential PET-MAD, 4 runs (291 to 293 atoms): 258 to 636 s each on 16 vCPUs (AMD EPYC).", "r²SCAN single point with a search for lower states in our DFT code, 9 runs (291 to 293 atoms): 137 to 574 s each on 16 vCPUs (AMD EPYC, Intel Xeon, Intel Xeon 6975P-C).", "r²SCAN rough single points on the proposed forms in our DFT code, 7 runs (291 to 293 atoms): 88 to 568 s each on 16 vCPUs (AMD EPYC, Intel Xeon).", "HSE06 relaxation in our DFT code, 6 runs (291 to 293 atoms): 342 to 686 s each on 16 vCPUs (AMD EPYC, AMD EPYC 9755, Intel Xeon, Intel Xeon 6975P-C).", "HSE06 single point with a search for lower states in our DFT code (292 atoms): 37 s on one H200.", "HSE06 relaxation in our DFT code, 3 runs (291 to 293 atoms): 501 to 1,627 s each on 32 vCPUs (AMD EPYC, Intel Xeon).", "HSE06 single point with a search for lower states in our DFT code, 7 runs (291 to 293 atoms): 611 to 1,176 s each on 32 vCPUs (AMD EPYC, AMD EPYC 9755, Intel Xeon).", "HISS single point with a search for lower states in our DFT code, 4 runs (291 to 292 atoms): 668 to 1,007 s each on 32 vCPUs (AMD EPYC, Intel Xeon).", "HISS single point with a search for lower states in our DFT code (292 atoms): 59 s on one H200.", "TASK single point with a search for lower states in our DFT code, 4 runs (291 to 292 atoms): 134 to 313 s each on 16 vCPUs (AMD EPYC, Intel Xeon 6975P-C).", "relaxations with a learned potential, and not DFT, 12 runs (292 to 293 atoms): 7 to 20 s each on one shared H100.", "r²SCAN displacements of hydrogen in our DFT code (292 atoms): 519 s on 16 vCPUs (Intel Xeon 6975P-C).", "r²SCAN relaxation in our DFT code, 10 runs (292 to 293 atoms): 12 to 26 s each on one H100.", "r²SCAN single point with a search for lower states in our DFT code, 3 runs (293 atoms): 14 to 20 s each on one H100.", "HSE06 relaxation in our DFT code, 3 runs (293 atoms): 18 to 31 s each on one H100.", "HSE06 single point with a search for lower states in our DFT code (293 atoms): 40 s on one H100."]}